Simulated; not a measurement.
{"formula": "K3NaMo2O8", "space_group": "P-3m1", "property": "electronic permittivity and Born charges", "method": {"name": "HSE06 perturbation theory, with the ions held, on the structure from r²SCAN", "program": "dft", "known_error": "In our tests of HSE06 on 19 crystals without moments, the electronic permittivity was typically 2% from the measured one, and at worst 35% too low."}, "notes": ["The indices and the reflectance, at normal incidence, hold well below the gap and above the vibrations, and the polarisability is by Clausius and Mossotti's relation. A single permittivity is a mean over directions, and the single index and the reflectance follow from the mean electronic permittivity. The principal indices are listed lowest first, and the birefringence is their spread.", "Tensors have x along a and y in the plane of a and b, and a Born tensor is that of the atom at its site's listed position, with a row for each direction of the field. An element's sites are numbered in the structure's order.", "The structure's stability wasn't tested in HSE06.", "The remaining notes are on the crystal's structure and ground state.", "In a wide-gap oxide of Ti, V, Nb, Ta, Mo or W, the gap in r²SCAN is typically 0 to 15% below the measured edge of absorption, by our tests."], "structure": {"cell": {"a": 5.995, "c": 7.618}, "sites": [["K", "1a", 0, 0, 0], ["K", "2d", "1/3", "2/3", 0.3484], ["Na", "1b", 0, 0, 0.5], ["Mo", "2d", "1/3", "2/3", 0.7863], ["O", "2d", "1/3", "2/3", 0.0168], ["O", "6i", 0.1748, 0.8252, 0.7001]], "relaxed_in": "r²SCAN", "starting_structure": "a calculated one from the Materials Cloud three-dimensional crystals database, as copied in the data set Massive Atomic Diversity"}, "values": {"electronic_permittivity": 2.59, "refractive_index": 1.61, "principal_refractive_indices": [1.6, 1.6, 1.63], "birefringence": 0.029, "reflectance_below_the_gap": 0.055, "electronic_polarisability_Å3_per_formula_unit": 19.6, "electronic_permittivity_tensor": [[2.56, 0, 0], [0, 2.56, 0], [0, 0, 2.66]], "born_charges_e": [{"site": "K1", "mean": 1.2, "tensor": [[1.32, 0, 0], [0, 1.32, 0], [0, 0, 0.97]]}, {"site": "K2", "mean": 1.22, "tensor": [[1.11, 0, 0], [0, 1.11, 0], [0, 0, 1.44]]}, {"site": "Na", "mean": 1.41, "tensor": [[1.4, 0, 0], [0, 1.4, 0], [0, 0, 1.42]]}, {"site": "Mo", "mean": 3.44, "tensor": [[3.34, 0, 0], [0, 3.34, 0], [0, 0, 3.62]]}, {"site": "O1", "mean": -1.44, "tensor": [[-0.77, 0, 0], [0, -0.77, 0], [0, 0, -2.79]]}, {"site": "O2", "mean": -1.51, "tensor": [[-2.05, 0.65, -0.54], [0.65, -1.31, 0.31], [-0.51, 0.3, -1.16]]}]}, "ground_state": {"method": "r²SCAN", "program": "dft", "energy_above_hull_meV_per_atom": 5, "magnetic_order": "none"}, "run_times": {"this_property": ["HSE06 single point (14 atoms, 18 k-points): 8 s on 16 vCPUs (AMD EPYC).", "HSE06 DFPT permittivity and Born charges with their ground state (14 atoms, 18 k-points, further k-points of its own for the field's response): 30 s on 16 vCPUs (AMD EPYC).", "Together these used 10 vCPU-minutes."]}}